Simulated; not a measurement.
{"formula": "KNa2Tl3Br6", "space_group": "C2/m", "property": "orbital make-up of the electronic states", "method": {"name": "r²SCAN+rVV10, with Löwdin's projections of the states", "program": "our DFT code", "known_error": "In our tests on 61 crystals, our DFT code and VASP agreed within 0.05 eV on a centre and 1 point on a share nine times in ten, but another choice of orbitals often changes a share by 10 to 60% of itself, and typically moves a centre by 0.1 eV, or by 0.3 for an early metal's d and 0.7 for a metal's p."}, "notes": ["Our DFT code projects the states on free atoms' orbitals, made orthogonal by Löwdin's method, and our own script averages over energy, so counts and shares are approximate.", "A shell's centre is the mean energy of the middle 80% of its filled states, over all its element's atoms, and its marks are the means around their 10% and 90% points. Its count includes its share of the bonds, so a formally empty shell has one too.", "Energies are from the valence-band top, and states are counted down to −17 eV. A shell may have gaps between its marks, so its centre is a mean and needn't be a level. Weight in a distant band can pull a mark far out, and the centre too.", "The shares of the highest filled and the lowest empty state are means over any states that are degenerate with them. Those within 0.3 eV can differ, since a flatter band nearby can outweigh that state.", "The rest of the states lies in shells that aren't named, such as most elements' outer s, or in no orbital, as between the atoms. Most metals' empty p shells aren't projected on, so their neighbours' counts and shares take in part of that weight.", "These states are calculated without spin–orbit coupling, which would split Br 4p and Tl 6p.", "The remaining notes are on the crystal's structure and ground state.", "Without spin–orbit coupling, the gap in r²SCAN+rVV10 of a halide of Tl or Pb is typically about 10% too narrow.", "With spin–orbit coupling a gap in r²SCAN+rVV10 is usually too narrow, so it needn't be nearer the real one than the gap without."], "values": {"filled_shells": {"K 3p": {"electrons_per_atom": 6.0, "centre_eV": -12.34, "lower_mark_eV": -12.5, "upper_mark_eV": -12.3}, "Tl 6s": {"electrons_per_atom": 1.9, "centre_eV": -3.59, "lower_mark_eV": -4.7, "upper_mark_eV": -0.4}, "Tl 6p": {"electrons_per_atom": 0.8, "centre_eV": null, "lower_mark_eV": null, "upper_mark_eV": -1.5}, "Br 4p": {"electrons_per_atom": 5.6, "centre_eV": -1.66, "lower_mark_eV": -2.9, "upper_mark_eV": -0.7}}, "shares_within_0.3_eV_of_the_valence_band_top_percent": {"Br 4p": 72, "Tl 6s": 25, "the rest": 2}, "shares_within_0.3_eV_of_the_conduction_band_bottom_percent": {"Tl 6p": 74, "Br 4p": 12, "Tl 6s": 1, "the rest": 14}, "shares_of_the_highest_filled_state_percent": {"Br 4p": 75, "Tl 6s": 24, "the rest": 1}, "shares_of_the_lowest_empty_state_percent": {"Tl 6p": 76, "Br 4p": 13, "the rest": 11}}, "structure": {"cell": {"a": 19.766, "b": 4.441, "c": 9.14, "beta": 105.37}, "sites": [["K", "2a", 0, 0, 0], ["Na", "4i", 0.3288, 0, 0.6634], ["Tl", "2c", 0, 0, 0.5], ["Tl", "4i", 0.3369, 0, 0.1747], ["Br", "4i", 0.1703, 0, 0.106], ["Br", "4i", 0.1743, 0, 0.5647], ["Br", "4i", 0.4838, 0, 0.7463]], "relaxed_in": "r²SCAN+rVV10", "starting_structure": "a calculated one from the Alexandria database"}, "ground_state": {"method": "r²SCAN+rVV10", "program": "our DFT code", "energy_above_hull_meV_per_atom": 32, "magnetic_order": "none"}, "notes_on_the_results": {"notes": ["Part of Tl 6p lies far down, among the s bands, which pull its lower mark down to −13.9 eV, and can pull its centre too, which comes out at −3.90 eV, so neither is given as a value.", "The highest energy at which K 3p holds most of the states is −12.22 eV, and the next band begins 2.05 eV above that."]}, "run_times": {"this_property": ["Our DFT code, r²SCAN+rVV10 single point with density of states (12 atoms, 108 k-points, 1,183-point k-mesh for the density of states): 66 s on 16 vCPUs (Intel Xeon)."]}}